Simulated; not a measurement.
{"formula": "Ir4PtAl5", "space_group": "P4/mmm", "property": "surface energy and work function", "of": {"face": "(1 0 5)", "termination": "Ir4PtAl5, with Ir4PtAl5 at 2.15 Å beneath it as cut"}, "method": {"name": "r²SCAN on a slab", "program": "dft", "known_error": "In our r²SCAN tests, work functions were 0.2 eV too low on average and up to 0.7 (37 faces of 16 crystals), and five elements' mean surface energies within 21% of measurement; compounds' are untested."}, "notes": ["The surface stress is rough: in our test on one face of a metal, it went from 0.8 to 1.9 N/m with the mesh and the thickness.", "The cut breaks 25.2 Ir–Al (2.58 to 2.61 Å), 11.0 Ir–Ir (2.94 to 3.10 Å), 7.9 Al–Al (2.94 Å), 6.3 Pt–Al (2.69 Å) and 1.6 Pt–Pt (2.94 Å) bonds per nm², for the two new faces together.", "The slab is bare and stoichiometric. A learned potential (PET-OMat) chose its cut and starting positions, from which r²SCAN relaxed it. A reconstruction may have been missed, and no other thickness was tried.", "The values leave out spin–orbit coupling."], "values": {"surface_energy_J_per_m2": 1.74, "work_function_eV": 5.05, "tensile_surface_stress_averaged_over_directions_N_per_m": 4.2, "outer_atoms_move_out_from_slab_middle_A": {"Al": {"least": -0.04, "greatest": 0.19}, "Ir": {"least": -0.28, "greatest": -0.05}, "Pt": 0.02}}, "structure": {"cell": {"a": 2.937, "c": 15.818}, "sites": [["Ir", "2g", 0, 0, 0.2076], ["Ir", "2g", 0, 0, 0.4034], ["Pt", "1a", 0, 0, 0], ["Al", "1d", 0.5, 0.5, 0.5], ["Al", "2h", 0.5, 0.5, 0.1077], ["Al", "2h", 0.5, 0.5, 0.305]], "relaxed_in": "r²SCAN", "starting_structure": "a calculated one from the Alexandria database", "slab": {"atoms": 50, "thickness_A": 10.8, "surface_cell": {"a": 2.94, "b": 21.58, "gamma": 90.0}}}, "ground_state": {"method": "r²SCAN", "program": "dft", "energy_above_hull_meV_per_atom": 31, "magnetic_order": "none"}, "run_times": {"this_property": ["The learned potential PET-OMat, first guess at the structure, which DFT may not use (10 atoms): 11 s on 4 vCPUs (AMD EPYC).", "The learned potential PET-OMat, screening and relaxations of candidate slabs, 3 runs (at most 112 atoms): from 25 s (1 face) to 1.9 min (15 faces) on 16 vCPUs (Intel Xeon), summing to 2.8 min.", "r²SCAN relaxation in a fixed cell, 3 runs (cell with vacuum): from 14 s (20 atoms, 91 k-points, 4 steps) to 79 s (40 atoms, 39 k-points, 5 steps) on 16 vCPUs (AMD EPYC), summing to 2.4 min.", "r²SCAN single point, 6 runs: from 12 s (10 atoms, 1,748 k-points) to 83 s (40 atoms, 76 k-points, cell with vacuum) on 16 vCPUs (AMD EPYC), summing to 3.5 min.", "Together these used 2.3 vCPU-hours.", "These runs were for 3 cuts of its faces together."]}}